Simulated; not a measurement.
{"formula": "NaHg2O2I", "space_group": "P6_222", "property": "electronic permittivity and Born charges", "method": {"name": "HSE06 perturbation theory, with the ions held, on the structure from r²SCAN", "program": "dft", "known_error": "In our tests of HSE06 on 19 crystals without moments, the electronic permittivity was typically 2% from the measured one, and at worst 35% too low."}, "notes": ["The indices and the reflectance, at normal incidence, hold well below the gap and above the vibrations, and the polarisability is by Clausius and Mossotti's relation. A single permittivity is a mean over directions, and the single index and the reflectance follow from the mean electronic permittivity. The principal indices are listed lowest first, and the birefringence is their spread.", "Tensors have x along a and y in the plane of a and b, and a Born tensor is that of the atom at its site's listed position, with a row for each direction of the field.", "The structure's stability wasn't tested in HSE06.", "The values leave out spin–orbit coupling.", "The remaining notes are on the crystal's structure and ground state.", "The gap in r²SCAN is typically 20 to 30% too narrow, by our tests.", "With spin–orbit coupling a gap in r²SCAN is usually too narrow, so it needn't be nearer the real one than the gap without."], "values": {"electronic_permittivity": 4.56, "refractive_index": 2.14, "principal_refractive_indices": [1.999, 2.2, 2.2], "birefringence": 0.201, "reflectance_below_the_gap": 0.131, "electronic_polarisability_Å3_per_formula_unit": 16.9, "electronic_permittivity_tensor": [[4.84, 0, 0], [0, 4.84, 0], [0, 0, 4.0]], "born_charges_e": [{"site": "Na", "mean": 1.25, "tensor": [[1.34, 0, 0], [0, 1.27, 0], [0, 0, 1.14]]}, {"site": "Hg", "mean": 2.05, "tensor": [[2.38, -0.07, 0], [-0.95, 2.42, 0], [0, 0, 1.35]]}, {"site": "O", "mean": -1.86, "tensor": [[-2.82, 0, 0.01], [0, -1.62, 0], [-0.28, 0, -1.15]]}, {"site": "I", "mean": -1.62, "tensor": [[-1.29, 0, 0], [0, -2.04, 0], [0, 0, -1.54]]}]}, "structure": {"cell": {"a": 6.692, "c": 10.117}, "sites": [["Na", "3a", 0, 0, 0], ["Hg", "6f", 0.5, 0, 0.167], ["O", "6j", 0.1497, 0.2994, 0.5], ["I", "3d", 0.5, 0, 0.5]], "relaxed_in": "r²SCAN", "starting_structure": "a measured one from the Crystallography Open Database"}, "ground_state": {"method": "r²SCAN", "program": "dft", "energy_above_hull_meV_per_atom": 0, "magnetic_order": "none"}, "run_times": {"this_property": ["HSE06 single point (18 atoms, 18 k-points): 26 s on 16 vCPUs (AMD EPYC).", "HSE06 DFPT permittivity and Born charges with their ground state (18 atoms, 18 k-points, further k-points of its own for the field's response): 91 s on 32 vCPUs (AMD EPYC).", "Together these used 55 vCPU-minutes."]}}